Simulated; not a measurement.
{"material": "amorphous SiO₂/largely crystalline HfO₂ with an oxide layer of 75% Sr and 25% Tc", "family": "dipole layers between amorphous silica and largely crystalline hafnia", "design": {"dopant": "Tc", "codopant": "Sr", "share": 75}, "added_cations_1e14_per_cm2": {"Sr": 5.44, "Tc": 1.81}, "method": "Learned potentials made this structure. NEP89 quenched the two films, and PET-MAD relaxed them, and then, with every mass set to 25 u, melted the middle of the stack at 5000 K, held it at 3200 K for 4.5 ps, cooled it to 1400 K in 9 ps and then to 100 K, and relaxed it. r²SCAN at 500 eV (PAW, Γ point, dipole correction) then relaxed it for up to 12 steps, towards 0.12 eV/Å. Atoms tagged 0 stayed where the potentials put them, and those tagged 2 moved as one body. The undoped stacks' and crystalline oxides' values were calculated beforehand in the DFT code, with the same PAW files. A threshold shift is the vacuum step of a blank, which is the same stack with a layer of HfO₂, less this stack's. In trials with Tc alone, no chain of bonds joined the silica to the hafnia in 8 of 11 cells. The shift of such a cell is that of two separate faces with the oxide between them, and not of a bonded gate stack.", "check_against_measurements": "This method missed its check: for six elements, differences between mean shifts were 0.32 V off, where 0.25 was allowed and predicting no change gives 0.44. That supports a large change's direction, and not its size. The other quantities are unchecked. Measured with Sr alone, in other stacks: the most negative of five caps of unknown dose (Kirsch et al., Applied Physics Letters, 2008), whose shifts were 0.25 to 0.6 V in size (Sivasubramani et al., VLSI Symposium 2007). No measured shift was compared for Tc.", "limits": "There is no silicon channel, gate metal or fixed charge, and the layer was put at the interface by hand. The potentials have no explicit long-range electrostatics. PET-MAD's energies favour large dipoles more than r²SCAN's do, so it probably exaggerates differences between layers. The slab's free faces can set its gap. The melt's height is fixed by an assumed volume for each oxide, which the added thickness mostly repeats.", "note": "This is one small glass. Its step scatters from glass to glass by 0.6 to 1.2 V, depending on the layer, so only the mean of many is a prediction. A state's shares are as the DFT code divides it among the atoms, and another division would give other shares.", "zero_of_the_shifts": "The blank only adds HfO₂ to HfO₂, which should shift nothing, yet its vacuum step lies 0.26 ± 0.05 V from that of the stack with no layer, for an unknown cause. So the zero of these shifts is unsure by about that much, and those from the blank were mostly more negative than the measured ones.", "threshold_shift_of_all_cells_V": {"mean": -0.883, "standard_error": 0.09, "cells": 110, "mean_from_the_stack_with_no_layer": -0.602}, "r2SCAN": {"vacuum_step_hafnia_less_silica_eV": -0.805, "slab_gap_eV": 1.218, "highest_filled_state_shares": {"O": 0.94, "Si": 0.0, "Hf": 0.03, "Sr": 0.03, "Tc": 0.0}, "lowest_empty_state_shares": {"O": 0.5, "Si": 0.0, "Hf": 0.01, "Sr": 0.01, "Tc": 0.48}, "threshold_shift_V": -0.171, "largest_force_left_eV_per_angstrom": 0.099, "dopants": {"Sr": {"effective_coordination_number": 5.16, "oxygen_bond_angstrom": 2.502, "share_of_its_oxygens_on_Si": 0.13, "share_of_its_oxygens_on_Hf": 0.73}, "Tc": {"effective_coordination_number": 3.97, "oxygen_bond_angstrom": 1.719, "share_of_its_oxygens_on_Si": 0.0, "share_of_its_oxygens_on_Hf": 0.5}}, "Si_O_Si_bridges": 46, "oxygens_on_one_Si": 4, "O_O_bonds": 0}, "structure_from_the_learned_potentials": {"cell_angstrom": [10.5, 10.5, 30.0], "elements": "O O O O O O Si O Si Si Si O O O O O Si Si Si O O O O O O Si Si Si O O O Si O O O O Si O O O O Si O O O O Si Si O O Si Si O O Si O O O O O Si Si Si Si O O O Si O O O Si O O Hf O O Hf O Hf O O O Hf O Hf O O O O Hf O Hf Hf Hf Hf O O O O O O Hf O O O Hf O Hf O O O O Hf O O Hf Hf O O O Hf O O Hf O Hf O O O Hf Hf O O O Hf Hf O O O O Hf O O O O O Sr Tc Sr O Sr O Tc Sr O O O Sr O O Sr O O O", "tags": "101110011011010001010010011000100001011110010000100011110011111001010101211122122221221112212111211211222111121122221212211221122111221221112221111111111111111111111", "positions_angstrom": [[7.829, 2.574, 9.948], [5.072, 6.774, 6.563], [5.899, 6.159, 9.962], [7.421, 4.488, 11.465], [0.357, 8.02, 11.886], [7.881, 7.636, 6.226], [1.552, 8.604, 6.568], [5.243, 8.701, 10.488], [4.659, 5.148, 9.706], [4.148, 9.952, 6.401], [7.909, 9.592, 11.267], [3.815, 5.391, 11.058], [2.979, 3.093, 6.47], [3.11, 1.936, 12.915], [3.766, 5.393, 8.293], [9.77, 1.144, 8.658], [4.413, 2.364, 6.702], [5.228, 8.942, 12.098], [8.202, 1.289, 9.062], [5.413, 3.721, 9.874], [1.189, 4.68, 8.052], [5.832, 3.13, 6.394], [1.56, 10.436, 12.215], [2.469, 7.542, 7.433], [9.342, 5.638, 5.505], [1.4, 6.862, 11.45], [3.064, 0.593, 12.048], [9.357, 4.074, 5.952], [6.7, 7.83, 8.418], [0.802, 9.751, 7.432], [1.234, 6.59, 9.863], [0.252, 5.694, 8.913], [4.373, 0.968, 5.854], [9.897, 6.681, 7.913], [2.63, 5.498, 5.97], [7.737, 8.013, 10.808], [3.447, 0.871, 8.855], [0.851, 3.959, 14.279], [0.544, 9.789, 9.954], [6.197, 2.24, 12.076], [10.057, 3.383, 11.904], [7.42, 2.819, 6.674], [1.883, 1.278, 8.672], [9.327, 5.459, 12.753], [0.444, 3.66, 5.864], [4.423, 2.023, 8.29], [1.805, 4.212, 6.595], [0.62, 0.262, 8.671], [6.707, 9.674, 12.421], [3.784, 10.035, 7.994], [9.432, 7.019, 6.373], [6.34, 7.835, 6.84], [4.155, 9.99, 12.686], [9.624, 5.071, 9.927], [6.386, 7.666, 9.937], [1.283, 5.432, 12.187], [8.34, 2.939, 5.266], [7.462, 1.465, 7.607], [5.198, 7.385, 12.69], [3.55, 0.692, 10.48], [6.584, 3.157, 10.873], [9.03, 4.544, 11.329], [3.899, 6.244, 12.47], [3.541, 6.37, 7.018], [8.438, 3.956, 7.35], [7.701, 10.485, 9.92], [2.795, 9.296, 5.696], [0.213, 4.505, 12.956], [5.598, 9.187, 6.276], [9.315, 10.016, 11.949], [0.24, 7.899, 5.829], [0.356, 9.599, 11.541], [7.75, 3.093, 22.716], [6.443, 1.98, 20.278], [1.07, 6.61, 20.797], [2.444, 6.612, 19.258], [7.75, 10.094, 22.717], [3.911, 1.34, 23.213], [9.06, 4.035, 16.148], [1.246, 6.589, 24.308], [7.794, 1.342, 24.674], [10.278, 6.591, 22.915], [10.277, 3.09, 22.917], [5.216, 3.532, 19.908], [2.541, 4.839, 24.685], [1.246, 3.089, 24.309], [8.819, 8.418, 21.071], [6.371, 7.362, 20.062], [3.58, 1.334, 21.096], [7.793, 4.841, 24.672], [6.501, 3.088, 24.303], [10.06, 6.724, 19.633], [9.164, 4.84, 23.201], [8.203, 3.054, 20.515], [2.744, 3.102, 14.562], [2.612, 10.0, 20.561], [0.1, 1.339, 24.729], [7.939, 10.333, 19.076], [10.482, 10.184, 18.23], [5.354, 1.338, 24.734], [1.424, 4.644, 20.599], [5.446, 10.5, 17.369], [1.247, 10.088, 24.309], [0.099, 4.84, 24.731], [2.5, 6.593, 22.727], [4.239, 4.991, 21.089], [5.064, 4.255, 16.625], [9.145, 4.807, 21.153], [1.883, 2.664, 20.63], [10.276, 10.089, 22.918], [8.965, 6.767, 15.557], [9.113, 1.331, 21.112], [5.024, 10.089, 22.922], [6.5, 6.588, 24.302], [2.541, 1.342, 24.686], [5.353, 8.338, 24.734], [2.18, 4.646, 18.341], [9.164, 1.34, 23.201], [3.114, 9.851, 18.695], [2.499, 3.094, 22.726], [7.751, 6.593, 22.716], [8.171, 6.487, 20.393], [3.95, 5.264, 13.71], [2.541, 8.342, 24.683], [3.913, 8.339, 23.212], [2.946, 4.359, 16.508], [9.785, 10.127, 20.046], [5.353, 4.839, 24.734], [7.793, 8.341, 24.671], [4.567, 5.149, 18.499], [4.531, 6.655, 19.955], [7.19, 1.349, 17.989], [0.099, 8.338, 24.731], [5.024, 3.089, 22.922], [1.03, 3.059, 18.552], [6.501, 10.088, 24.303], [9.164, 8.339, 23.201], [7.792, 1.243, 16.174], [1.045, 0.87, 20.482], [3.926, 8.374, 21.05], [5.025, 6.588, 22.92], [3.911, 4.839, 23.213], [2.499, 10.095, 22.727], [1.036, 8.715, 20.542], [4.754, 7.686, 17.907], [3.302, 3.107, 19.276], [1.9, 1.774, 15.63], [10.242, 1.799, 16.83], [4.797, 8.972, 16.778], [6.238, 1.255, 14.176], [3.258, 9.189, 16.054], [6.385, 9.755, 20.744], [6.501, 5.201, 15.851], [9.224, 5.596, 16.773], [1.322, 8.354, 17.8], [8.223, 5.903, 18.143], [4.633, 2.723, 15.343], [8.582, 2.622, 18.623], [7.026, 5.998, 13.779], [2.796, 7.407, 12.08], [6.85, 4.66, 20.162], [3.301, 1.42, 17.457], [0.407, 5.764, 17.287], [5.636, 2.805, 17.928], [5.846, 8.558, 15.504]]}, "structure_after_r2SCAN": {"cell_angstrom": [10.5, 10.5, 30.0], "elements": "O O O O O O Si O Si Si Si O O O O O Si Si Si O O O O O O Si Si Si O O O Si O O O O Si O O O O Si O O O O Si Si O O Si Si O O Si O O O O O Si Si Si Si O O O Si O O O Si O O Hf O O Hf O Hf O O O Hf O Hf O O O O Hf O Hf Hf Hf Hf O O O O O O Hf O O O Hf O Hf O O O O Hf O O Hf Hf O O O Hf O O Hf O Hf O O O Hf Hf O O O Hf Hf O O O O Hf O O O O O Sr Tc Sr O Sr O Tc Sr O O O Sr O O Sr O O O", "tags": "101110011011010001010010011000100001011110010000100011110011111001010101211122122221221112212111211211222111121122221212211221122111221221112221111111111111111111111", "positions_angstrom": [[7.882, 2.605, 9.906], [5.072, 6.774, 6.563], [5.909, 6.163, 9.966], [7.424, 4.451, 11.454], [0.353, 8.005, 11.885], [7.881, 7.636, 6.226], [1.552, 8.604, 6.568], [5.249, 8.703, 10.481], [4.68, 5.144, 9.684], [4.148, 9.952, 6.401], [7.908, 9.589, 11.256], [3.842, 5.354, 11.037], [2.979, 3.093, 6.47], [3.118, 2.001, 12.702], [3.766, 5.393, 8.293], [9.77, 1.144, 8.658], [4.413, 2.364, 6.702], [5.204, 8.928, 12.092], [8.202, 1.289, 9.062], [5.462, 3.735, 9.785], [1.189, 4.68, 8.052], [5.832, 3.13, 6.394], [1.565, 10.417, 12.211], [2.469, 7.542, 7.433], [9.342, 5.638, 5.505], [1.394, 6.854, 11.414], [3.068, 0.58, 12.004], [9.357, 4.074, 5.952], [6.7, 7.83, 8.418], [0.802, 9.751, 7.432], [1.227, 6.627, 9.823], [0.252, 5.694, 8.913], [4.373, 0.968, 5.854], [9.897, 6.681, 7.913], [2.63, 5.498, 5.97], [7.749, 8.006, 10.801], [3.447, 0.871, 8.855], [0.932, 3.933, 14.191], [0.532, 9.784, 9.951], [6.178, 2.124, 11.894], [10.06, 3.329, 11.856], [7.42, 2.819, 6.674], [1.883, 1.278, 8.672], [9.379, 5.418, 12.699], [0.444, 3.66, 5.864], [4.423, 2.023, 8.29], [1.805, 4.212, 6.595], [0.62, 0.262, 8.671], [6.71, 9.624, 12.417], [3.784, 10.035, 7.994], [9.432, 7.019, 6.373], [6.34, 7.835, 6.84], [4.149, 9.988, 12.675], [9.632, 5.053, 9.912], [6.387, 7.666, 9.936], [1.292, 5.394, 12.079], [8.34, 2.939, 5.266], [7.462, 1.465, 7.607], [5.172, 7.367, 12.675], [3.56, 0.607, 10.445], [6.6, 3.151, 10.805], [9.028, 4.496, 11.302], [3.891, 6.222, 12.436], [3.541, 6.37, 7.018], [8.438, 3.956, 7.35], [7.697, 10.49, 9.922], [2.795, 9.296, 5.696], [0.258, 4.45, 12.88], [5.598, 9.187, 6.276], [9.312, 9.997, 11.955], [0.24, 7.899, 5.829], [0.359, 9.587, 11.536], [8.053, 3.025, 22.352], [6.755, 1.892, 19.899], [1.34, 6.56, 20.47], [2.731, 6.565, 18.939], [8.052, 10.026, 22.353], [4.214, 1.271, 22.849], [9.202, 4.05, 15.774], [1.548, 6.52, 23.944], [8.096, 1.273, 24.309], [10.58, 6.522, 22.55], [10.58, 3.022, 22.552], [5.512, 3.446, 19.572], [2.843, 4.771, 24.32], [1.549, 3.02, 23.945], [9.122, 8.359, 20.713], [6.671, 7.293, 19.712], [3.896, 1.258, 20.72], [8.096, 4.772, 24.307], [6.803, 3.02, 23.939], [10.347, 6.676, 19.27], [9.466, 4.771, 22.837], [8.509, 3.0, 20.166], [2.919, 3.189, 14.351], [2.935, 9.929, 20.187], [0.402, 1.27, 24.365], [8.243, 10.281, 18.718], [10.794, 10.118, 17.878], [5.656, 1.27, 24.37], [1.728, 4.602, 20.267], [5.722, 10.479, 16.987], [1.549, 10.02, 23.945], [0.402, 4.772, 24.366], [2.802, 6.524, 22.363], [4.523, 4.903, 20.751], [5.299, 4.267, 16.311], [9.458, 4.746, 20.788], [2.159, 2.59, 20.283], [10.579, 10.02, 22.554], [9.284, 6.839, 15.395], [9.43, 1.279, 20.745], [5.327, 10.02, 22.557], [6.803, 6.519, 23.938], [2.843, 1.274, 24.322], [5.656, 8.269, 24.37], [2.442, 4.601, 18.093], [9.466, 1.271, 22.837], [3.463, 9.757, 18.307], [2.801, 3.025, 22.362], [8.054, 6.524, 22.352], [8.459, 6.429, 20.058], [3.806, 5.226, 13.654], [2.844, 8.273, 24.319], [4.215, 8.27, 22.848], [3.183, 4.35, 16.253], [10.1, 10.066, 19.687], [5.656, 4.77, 24.37], [8.095, 8.272, 24.307], [4.859, 5.114, 18.191], [4.83, 6.577, 19.656], [7.477, 1.312, 17.671], [0.402, 8.269, 24.367], [5.327, 3.02, 22.557], [1.288, 2.991, 18.315], [6.803, 10.019, 23.939], [9.467, 8.27, 22.837], [8.092, 1.206, 15.86], [1.358, 0.781, 20.116], [4.238, 8.324, 20.696], [5.327, 6.52, 22.556], [4.214, 4.77, 22.849], [2.801, 10.026, 22.363], [1.348, 8.652, 20.166], [5.055, 7.659, 17.628], [3.589, 3.058, 18.945], [2.152, 1.781, 15.4], [10.509, 1.793, 16.492], [5.034, 8.929, 16.49], [6.475, 1.285, 14.038], [3.515, 9.074, 15.715], [6.69, 9.693, 20.387], [6.655, 5.282, 15.478], [9.487, 5.542, 16.5], [1.596, 8.273, 17.442], [8.457, 5.771, 17.856], [4.83, 2.729, 15.052], [8.864, 2.604, 18.26], [7.359, 6.519, 13.721], [2.799, 7.389, 12.02], [7.128, 4.582, 19.866], [3.591, 1.396, 17.144], [0.667, 5.596, 17.008], [5.93, 2.782, 17.581], [6.113, 8.471, 15.243]]}, "run_times": ["melt and quench of 2 cells with the learned potential PET-MAD, 64 runs (165 atoms): 2,570 to 5,866 s each on 4 vCPUs (AMD EPYC, Intel Xeon).", "r²SCAN relaxation, 127 runs (165 atoms): 171 to 1,228 s each on 16 vCPUs (AMD EPYC, Intel Xeon).", "HSE06 single point, 4 runs (165 atoms): 699 to 2,235 s each on 16 vCPUs (AMD EPYC, Intel Xeon)."]}